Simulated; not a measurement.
{"formula": "MgGa3", "space_group": "I4/mmm", "property": "relaxed structure and formation energy", "method": {"name": "r²SCAN", "program": "dft", "known_error": "On alloys and other crystals with few anions or none in our tests, it missed measured formation enthalpies by 0.05 eV per atom and volumes by 1.5% on average. Its competing phases and elements may have used any of our builds. Put on one zero, their energies agreed within 0.13 meV per atom in nine of ten, but about one magnetic run in fifty ended in another state."}, "notes": ["A learned potential took the relaxation's first steps, and DFT finished it. No distortion of lower symmetry was looked for, except any that an order of spins or orbitals brings, so the crystal may be unstable against one.", "The hull is built from a list of measured and predicted phases of these elements, in the same method. Most of those were relaxed by a learned potential and then loosely by DFT, which in a few left the potential's cell as it was.", "The states at the Fermi level are averaged over about 0.1 eV.", "A label such as Ga1 counts that element's sites, in the structure's order.", "The formation energy is relative to hcp Mg and α-Ga.", "The relaxed crystal is itself among the listed phases, one from the Materials Project."], "values": {"formation_energy_eV_per_atom": -0.03, "energy_above_hull_meV_per_atom": 90, "cohesive_energy_eV_per_atom": 2.59, "band_gap_eV": 0.0, "states_at_fermi_level_per_eV_per_atom": 0.33, "unenhanced_sommerfeld_coefficient_mJ_per_K2_per_mol_of_atoms": 0.77, "density_g_per_cm3": 5.43, "volume_Å3_per_atom": 17.86, "magnetic_order": "none", "dimensions_of_bonding": 3, "is_polar": false, "nearest_neighbours_Å": {"Ga–Ga": 2.89, "Mg–Ga": 2.89}, "neighbours": {"Mg": "12 Ga (4 at 2.89 and 8 at 2.96 Å) [cuboctahedron]", "Ga1": "4 Mg at 2.89 Å and 8 Ga at 2.96 Å [cuboctahedron]", "Ga2": "8 Ga (4 at 2.89 and 4 at 2.96 Å) and 4 Mg at 2.96 Å [cuboctahedron]"}, "lowest_mixture_of_other_formulas": [{"formula": "Mg2Ga5", "space_group": "I4/mmm", "share_of_atoms": 0.875, "formation_energy_eV_per_atom": -0.137, "structure_is_from": "the Materials Project"}, {"formula": "Ga", "share_of_atoms": 0.125}], "energy_above_that_mixture_meV_per_atom": 90}, "structure": {"cell": {"a": 4.092, "c": 8.532}, "sites": [["Mg", "2a", 0, 0, 0], ["Ga", "2b", 0, 0, 0.5], ["Ga", "4d", 0, 0.5, 0.25]], "relaxed_in": "r²SCAN", "before_relaxation": {"source": "a calculated one from the Alexandria database", "space_group": "I4/mmm", "cell": {"a": 4.175, "c": 8.598}, "sites": [["Mg", "2a", 0, 0, 0], ["Ga", "2b", 0, 0, 0.5], ["Ga", "4d", 0, 0.5, 0.25]]}}, "notes_on_the_results": {"notes": ["Another structure of this formula, one from the Materials Project in space group Pm-3m, lies 11 meV per atom below the crystal. That structure has a formation energy of −0.042 eV per atom and 17.7 Å³ per atom, and is listed with 4 atoms in its primitive cell. On its own mesh of k-points, that structure's gap is zero in r²SCAN.", "No moments survive from a start with parallel spins."]}, "run_times": {"relaxation_and_ground_state": ["The learned potential PET-MAD, first guess at the structure, which DFT may not use (4 atoms): 11 s on 4 vCPUs (AMD EPYC).", "r²SCAN single point, 3 runs (4 atoms): from 4 s (432 k-points, light settings) to 5 s (432 k-points, spin-polarised, light settings) on 4 vCPUs (AMD EPYC), summing to 14 s.", "r²SCAN relaxation (4 atoms, 600 k-points, 6 steps): 8 s on 4 vCPUs (AMD EPYC).", "r²SCAN relaxation (4 atoms, 3,200 k-points, 7 steps): 9 s on 16 vCPUs (Intel Xeon).", "r²SCAN single point with band energies (4 atoms, 600 k-points, bands at 278 k-points): 8 s on 4 vCPUs (AMD EPYC).", "Together these used 5.1 vCPU-minutes."]}}